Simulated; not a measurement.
{"formula": "FeCo3", "space_group": "Fm-3m", "property": "relaxed structure and formation energy", "method": {"name": "r²SCAN", "program": "dft", "known_error": "On magnetic metals in our tests, it missed measured formation enthalpies by 0.08 eV per atom and volumes by 2% on average. Its competing phases and elements may have used one too. Put on one zero, their energies agreed within 0.13 meV per atom in nine of ten, but about one magnetic run in fifty ended in another state."}, "notes": ["A learned potential took the relaxation's first steps, and DFT finished it. No distortion of lower symmetry was looked for, except any that an order of spins or orbitals brings, so the crystal may be unstable against one.", "The hull is built from a list of measured and predicted phases of these elements, in the same method. Most of those were relaxed by a learned potential and then loosely by DFT, which in a few left the potential's cell as it was.", "In our tests the cohesive energies of 22 transition metals missed by 0.4 eV per atom on average, and a compound carries its elements' errors in proportion.", "The states at the Fermi level are averaged over about 0.1 eV.", "A label such as Co1 counts that element's sites, in the structure's order.", "The formation energy is relative to ferromagnetic bcc Fe and ferromagnetic fcc Co (lower in r²SCAN than its usual form).", "r²SCAN puts the magnetic metals Cr, Fe and Co too low in energy beside many of their compounds, so one that has been made can seem unstable, most of all where that element is among its competing phases. In our tests, the formation energies of CoSb, Co₂P, Zr₂Co, HfCo₂, FeGe, FeSi and Cr₃Si lay about 0.1 to 0.2 eV per atom above measured ones, but those of Pt's alloys with Cr or Fe (CrPt₃, FePt, FePt₃ and Fe₃Pt) lay about as far below.", "r²SCAN can give a metal moments that are too large, or that the real one lacks, and can choose the wrong order."], "values": {"formation_energy_eV_per_atom": -0.081, "energy_above_hull_meV_per_atom": 29, "cohesive_energy_eV_per_atom": 4.79, "band_gap_eV": 0.0, "states_at_fermi_level_per_eV_per_atom": 0.89, "unenhanced_sommerfeld_coefficient_mJ_per_K2_per_mol_of_atoms": 2.1, "density_g_per_cm3": 8.64, "volume_Å3_per_atom": 11.18, "magnetic_order": "ferromagnetic", "kind_of_order_is_decided_in_this_method": true, "net_moment_μB_per_formula_unit": 8.57, "dimensions_of_bonding": 3, "is_polar": false, "nearest_neighbours_Å": {"Co–Co": 2.44, "Fe–Co": 2.44}, "neighbours": {"Fe": "14 Co (8 at 2.44 and 6 at 2.82 Å)", "Co1": "8 Co at 2.44 Å and 6 Fe at 2.82 Å", "Co2": "4 Fe at 2.44 Å and 10 Co (4 at 2.44 and 6 at 2.82 Å)"}, "shortest_distances_of_other_pairs_Å": {"Fe–Fe": 3.98}, "lowest_mixture_of_other_formulas": [{"formula": "Fe3Co4", "space_group": "I4/mmm", "share_of_atoms": 0.583, "formation_energy_eV_per_atom": -0.189, "structure_is_from": "Alexandria"}, {"formula": "Co", "share_of_atoms": 0.417}], "energy_above_that_mixture_meV_per_atom": 29}, "structure": {"cell": {"a": 5.634}, "sites": [["Fe", "4a", 0, 0, 0], ["Co", "4b", 0.5, 0.5, 0.5], ["Co", "8c", 0.25, 0.25, 0.25]], "relaxed_in": "r²SCAN", "before_relaxation": {"source": "an ordered model of a disordered alloy, made by putting other elements into a structure from the Materials Project or the Crystallography Open Database and relaxing it with the learned potential PET-OMat", "space_group": "Fm-3m", "cell": {"a": 5.642}, "sites": [["Fe", "4a", 0, 0, 0], ["Co", "4b", 0.5, 0.5, 0.5], ["Co", "8c", 0.25, 0.25, 0.25]]}}, "notes_on_the_results": {"notes": ["Another structure of this formula, one from the Materials Project in space group Pm-3m, lies 68 meV per atom above the crystal."]}, "run_times": {"relaxation_and_ground_state": ["The learned potential PET-OMat, first guess at the structure, which DFT may not use (4 atoms): 9 s on 4 vCPUs (AMD EPYC).", "r²SCAN single point, 12 runs: from 3 s (4 atoms, 1,024 k-points, light settings) to 23 s (8 atoms, 972 k-points, spin-polarised) on 4 vCPUs (AMD EPYC), summing to 1.7 min.", "r²SCAN single point, 2 runs (16 atoms, spin-polarised): 9 s (256 k-points, light settings) and 10 s (500 k-points) on 16 vCPUs (AMD EPYC).", "r²SCAN relaxation, 2 runs (4 atoms, 1,024 k-points, spin-polarised): 7 s (4 steps) and 7 s (5 steps) on 4 vCPUs (AMD EPYC).", "r²SCAN relaxation, 5 runs (spin-polarised): from 6 s (4 atoms, 17×17×17 k-mesh, 5 steps) to 24 s (16 atoms, 210 k-points, 8 steps) on 16 vCPUs (AMD EPYC), summing to 64 s.", "r²SCAN single point, 2 runs (spin-polarised, light settings): 13 s (4 atoms, 1,024 k-points) and 81 s (8 atoms, 512 k-points) on 4 vCPUs (AMD EPYC).", "r²SCAN single point with band energies (4 atoms, 17×17×17 k-mesh, bands at 177 k-points, spin-polarised): 18 s on 4 vCPUs (AMD EPYC).", "Together these used 38 vCPU-minutes."]}}